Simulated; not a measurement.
{"film": "amorphous InGaZnO₄", "defect": "one H in an oxygen vacancy", "method": "Plane-wave PAW DFT in VASP 6.6.1, with the potentials In_d, Ga_d_GW, Zn, O and H, at 450 eV, in a periodic amorphous cell of about 72 metal atoms, made self-consistent at the one k-point (¼, ¼, ¼). Each run begins with a rough one in PBEsol, which in a charged cell gives a BRMIX warning, as it starts from neutral atoms. Every run is a single point at a structure that r²SCAN relaxed in our DFT code, in a cell that a learned potential had quenched. A defect's structure is a minimum from a search about one site. It needn't be the lowest there, nor its charge the stable one. The cell has one defect for about 100 O, and a uniform background cancels any charge. Its O are matched to the perfect film's by the least movement, which also names any vacant site, and a distance from the defect is from the nearest of that site and its H. r²SCAN and LAK are meta-GGAs, and HSE06 is a screened hybrid. A shift is a core electron's binding energy, as XPS sees it, less its element's mean in the perfect cell. An initial-state shift has no hole, and is that of the depth of r²SCAN's 1s level, for the metals too. A shift with the hole comes from the cost in total energy of taking an electron from one atom's O 1s, In 3d, Ga 2p or Zn 2p shell and out of the cell, while the valence electrons relax, without spin, and the atoms and the other core electrons are held. That cost less the 1s level's depth is set against its mean over eight O, or two atoms of that metal, drawn at random from the perfect cell, and the difference is added to the initial-state shift. A defect's cell is aligned with the perfect one on the levels of the half of the atoms that lie furthest from the defect. The atoms described are any hydroxyl's O, the nearest metal to any H on metal and, where electrons are trapped, the nearby metal or pair of metals whose spheres gain most s electrons in r²SCAN. Beside an H, those must also match the metals that hold the electrons in our DFT code. If that leaves no O or no metal, the most changed one is added, which is that within 4 Å whose 1s level the defect moves most, up or down. In, Ga and Zn count as bonded to O within 2.65, 2.35 and 2.5 Å, and to H within 2.45, 2.2 and 2.25, and H to O within 1.3.", "film's_making": "The film is modelled by 8 cubic, periodic and stoichiometric cells of 168 atoms, with no surface and no hydrogen of their own. A learned potential cooled each from a melt, at 10 K/ps from 1,900 to 700 K, at no pressure. r²SCAN relaxed the cells to zero pressure, though a cube keeps a shear stress of about 1 GPa, and aged them: it put a vacancy (neutral, and +2) or a proton at each O, or a hydride beside each metal atom, relaxed, undid that and relaxed again, and kept any form that was over 0.04 eV lower with no O–O or metal–metal bond. A wider search can still find lower ones. A sputtered or ALD film isn't made so, and its structure may differ.", "known_errors": "An initial-state shift can have the wrong sign beside a defect: in our first 450 or so defects, r²SCAN's hole added 0.4 to 1.0 eV at a hydroxyl, and took 0.3 to 1.0 eV from a metal with trapped electrons, 0.2 ± 0.1 from a hydride's metal and 0.1 ± 0.2 from an O beside a vacancy. Beside a charged defect that was alone, with no free carriers, the shifts would be roughly 0.2 eV higher for each positive charge and lower for each negative one, which can be 100% of them, and that isn't added. The few drawn atoms leave the zero of the shifts with a hole unsure by about 0.04 eV, or 8% of a shift of 0.5 eV. In five defects' cells, a cutoff of 600 eV or four k-points moved r²SCAN's shifts by at most 0.01 eV, or 2% of their mean size. Between gases, such shifts were within about 5% of those of PySCF with all electrons, though each metal had only two or three gases. No larger cell was tried, and no second code has repeated a film.", "lab_check": "Against hydroxyls' measured O 1s shifts in eight crystalline hydroxides and oxyhydroxides, r²SCAN's were 14% (0.16 eV) off on average, mostly too small, which passes our bar of 25%. LAK's and HSE06's were 12% off. In amorphous InGaZnO₄, ZnGa₂O₄ and ZnAl₂O₄, seven separations of O 1s from a metal's line, less the same in that metal's own oxide, were 92% (0.23 eV) off in r²SCAN, which misses that bar, though the sources themselves scatter by 0.1 to 0.3 eV. The shifts of metal–metal bonds in GaSe and InSe had the right sign and were 33% too small, but are too few for a test. No shift at a vacancy or a hydride was checked.", "series": "XPS shifts: single H atoms in oxygen vacancies in amorphous InGaZnO₄", "cell": {"name": "cell 6, site 161", "atoms_with_no_defect": "In24 Ga24 Zn24 O96", "side_Å": 12.75, "film's_density_g/cm³": 5.84}, "charge": "−1", "hydrogen_is": "H on metal", "metals_about_the_vacant_site_in_the_perfect_film": "InGa3", "atoms_within_4_Å_of_the_defect_or_described_below,_by_their_numbers_in_this_cell,_xyz_in_Å": "the vacant site: -0.28 0.13 -0.52; H 167: 0.00 0.00 0.00; Ga 35: -0.20 -1.33 0.80; Ga 42: -2.04 1.44 -0.72; Ga 28: 0.48 -1.44 -2.29; In 4: -0.02 1.85 -2.35; O 95: 2.06 -0.91 -1.34; O 147: -0.58 -0.28 2.60; O 140: 0.02 -2.56 -0.83; In 22: 2.52 0.95 -0.57; O 103: -3.06 -0.13 -0.99; O 142: -2.07 1.68 1.10; O 128: -1.88 -2.11 1.07; O 135: 2.63 0.18 1.52; O 125: 0.69 2.50 1.63; O 96: 1.08 -2.32 1.76; O 104: -1.37 -1.17 -3.19; O 97: 0.89 0.17 -3.47; O 150: 1.57 2.62 -1.34; In 13: -0.81 1.83 2.95; In 15: 1.33 -0.77 3.29; Ga 31: -3.09 -0.74 -2.72; Zn 56: 2.00 -3.22 0.26; Zn 68: -3.64 -1.50 0.21; Zn 58: -1.66 -3.50 -0.42; Zn 71: 2.31 1.87 2.50; In 1: -2.49 -1.17 2.85; O 101: -2.97 2.86 -1.54", "about_this_form": ["A wider search in r²SCAN has since found a lower form at this site and charge.", "Its H is bonded as at charge +1, and metals nearby trap the two further electrons. Except in Ga-rich films with no In, such forms nearly always lie over their site's form at +1 in HSE06, even with the Fermi level at the conduction edge."], "atoms": [{"line": "O 1s of atom 125", "is": "the most changed O within 4 Å", "neighbours_(and_how_many_O_each_metal_has)": "Ga at 1.82 Å (4 O), Zn at 1.95 Å (4 O), In at 2.12 Å (6 O)", "from_the_defect_Å": 3.06, "in_the_perfect_film": "Ga at 1.85 Å (4 O), Zn at 1.99 Å (4 O), In at 2.25 Å (6 O), In at 2.43 Å (6 O)", "moved_from_there_Å": 0.2, "initial-state_shift_in_r²SCAN_eV": -0.36, "of_which_the_change_from_the_perfect_film_eV": -0.47, "shift_with_the_hole_eV": {"r²SCAN": -0.31, "LAK": -0.31, "HSE06": -0.33}}, {"line": "Ga 2p of atom 35", "is": "the nearest metal to an H on metal", "neighbours": "O at 1.87, 1.89, 2.05 and 2.12 Å; H at 1.56 Å; nearest metal Zn at 2.89 Å", "from_the_defect_Å": 1.56, "in_the_perfect_film": "O at 1.87, 1.89, 1.97, 1.99 and 2.04 Å; nearest metal Zn at 2.84 Å", "moved_from_there_Å": 0.16, "initial-state_shift_in_r²SCAN_eV": -0.15, "of_which_the_change_from_the_perfect_film_eV": -0.23, "shift_with_the_hole_eV": {"r²SCAN": -0.33, "LAK": -0.35, "HSE06": -0.4}}, {"line": "In 3d of atom 4", "is": "a metal with a share of the trapped electrons", "neighbours": "O at 2.04, 2.19 and 2.22 Å; nearest metal Ga at 2.63 Å", "from_the_defect_Å": 2.53, "in_the_perfect_film": "O at 2.07, 2.18, 2.18, 2.19, 2.19 and 2.22 Å; nearest metal Ga at 2.93 Å", "moved_from_there_Å": 1.82, "s_electrons_gained_in_r²SCAN": 0.2, "initial-state_shift_in_r²SCAN_eV": 0.54, "of_which_the_change_from_the_perfect_film_eV": 0.83, "shift_with_the_hole_eV": {"r²SCAN": 0.14, "LAK": 0.13, "HSE06": 0.14}}, {"line": "Ga 2p of atom 42", "is": "a metal with a share of the trapped electrons", "neighbours": "O at 1.84, 1.88 and 1.89 Å; nearest metal In at 2.63 Å", "from_the_defect_Å": 2.2, "in_the_perfect_film": "O at 1.83, 1.85, 1.88 and 1.89 Å; nearest metal Ga at 3.08 Å", "moved_from_there_Å": 0.42, "s_electrons_gained_in_r²SCAN": 0.07, "initial-state_shift_in_r²SCAN_eV": 0.17, "of_which_the_change_from_the_perfect_film_eV": 0.06, "shift_with_the_hole_eV": {"r²SCAN": -0.28, "LAK": -0.37, "HSE06": -0.3}}], "other_atoms_within_4_Å": {"columns": "the atom (and its neighbours), its distance from the defect in Å, its initial-state shift in r²SCAN, and the change in that from the perfect film, in eV", "rows": ["Ga 28 (5 O, was 6 O) 2.49 0.41 0.26", "O 95 (In2Ga) 2.62 -0.29 0.33", "O 147 (In3Ga) 2.68 -0.14 -0.23", "O 140 (Ga2Zn2, was InGa2Zn2) 2.69 -0.05 0.04", "In 22 (5 O, was 6 O) 2.75 0.17 0.23", "O 103 (Ga2Zn) 2.83 0.15 0.16", "O 142 (In2Ga) 2.87 -0.28 -0.12", "O 128 (InGaZn2) 3.02 -0.18 0.07", "O 135 (In2GaZn) 3.04 -0.25 0.08", "O 96 (In2GaZn) 3.11 -0.32 0.05", "O 104 (Ga2Zn2) 3.17 0.35 0.10", "O 97 (InGa2Zn) 3.18 0.84 0.36", "O 150 (In3) 3.21 -0.32 0.24", "In 13 (6 O) 3.57 0.18 -0.21", "In 15 (6 O) 3.63 -0.62 0.03", "Ga 31 (4 O) 3.67 0.23 0.06", "Zn 56 (5 O) 3.80 -0.25 -0.05", "Zn 68 (5 O) 3.81 0.25 0.23", "Zn 58 (4 O) 3.88 0.10 -0.01", "Zn 71 (4 O) 3.88 -0.03 -0.22", "In 1 (6 O) 3.96 0.06 0.03", "O 101 (Ga2Zn) 3.97 -0.11 -0.13"]}, "initial-state_shifts_in_r²SCAN_of_the_cell's_95_O": {"mean_change_from_the_perfect_film_of_the_13_within_4_Å_eV": 0.04, "greatest_eV": {"here": 0.84, "at_the_same_sites_in_the_perfect_film": 0.78}, "number_over_+0.8_eV": {"here": 3, "at_the_same_sites_in_the_perfect_film": 0}}, "rough_addition_to_the_shifts_beside_the_defect_if_it_were_alone,_with_no_background_or_free_carriers,_as_a_point_charge_in_the_film's_calculated_static_permittivity_eV": -0.2, "mean_seconds_for_one_hole_on_16_vCPUs,_with_the_last_two_starting_from_r²SCAN's_orbitals": {"the start in PBEsol": 241, "r²SCAN": 428, "LAK": 507, "HSE06": 2735}, "run_times": ["r²SCAN ground state, with core levels and field gradients, in VASP, 2 runs (168 atoms): 497 to 705 s each on 16 vCPUs (Intel Xeon).", "single points with a core hole in r²SCAN, then LAK, then HSE06, in VASP, 4 runs (168 atoms): 2,693 to 4,913 s each on 16 vCPUs (AMD EPYC).", "LAK ground state, with core levels and field gradients, in VASP (168 atoms): 648 s on 16 vCPUs (Intel Xeon).", "HSE06 ground state, with core levels and field gradients, in VASP (168 atoms): 2,689 s on 16 vCPUs (Intel Xeon)."]}